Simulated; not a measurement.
{"formula": "MgInAlO4", "space_group": "P4_122", "property": "refractive index and optical absorption", "method": {"name": "r²SCAN by independent particles, moved to HSE06's gap, without excitons, local fields, phonons or spin–orbit coupling", "program": "dft", "known_error": "In our tests on 54 crystals with direct gaps over 1.2 eV, it missed the refractive index measured below the gap by 3% on average, while Abbe numbers were about a quarter too high, and absorption near the edge was often only half the measured."}, "notes": ["The remaining notes are on the crystal's structure and ground state.", "The gap in r²SCAN is typically 20 to 30% too narrow, by our tests."], "structure": {"cell": {"a": 6.01, "c": 8.382}, "sites": [["Mg", "4a", 0, 0.2541, 0], ["In", "4c", 0.2503, 0.2503, 0.375], ["Al", "4b", 0.5, 0.2535, 0], ["O", "8d", 0.039, 0.2668, 0.7528], ["O", "8d", 0.2671, 0.4764, 0.9782]], "relaxed_in": "r²SCAN", "starting_structure": "a calculated one from the Open Quantum Materials Database"}, "values": {"refractive_index_at_long_wavelengths": 1.82, "electronic_permittivity": 3.3, "refractive_index_at_589_nm": 1.85, "birefringence_at_long_wavelengths": 0.002, "birefringence_at_589_nm": 0.001, "abbe_number": 34, "onset_of_direct_absorption_at_1_per_μm_eV": 4.17, "onset_above_band_gap_eV": 0.01, "onset_of_direct_absorption_at_10_per_μm_eV": 4.68, "direct_absorption_at_589_nm_per_μm": 0, "efficiency_of_an_ideal_solar_cell_0.5_μm_thick_by_direct_absorption_percent": 0.0}, "ground_state": {"method": "r²SCAN", "program": "dft", "energy_above_hull_meV_per_atom": 26, "magnetic_order": "none"}, "notes_on_the_results": {"notes": ["Every transition is moved up by 1.03 eV, which makes the least direct gap 4.16 eV, as in HSE06. That is also its band gap.", "The transition across r²SCAN's least direct gap, at Γ, is allowed: its Kane energy 2|p|²/m is 7.68 eV, as a mean over polarisations (7.5 across c and 8.0 along c). That is summed over the 3 transitions within about 0.03 eV of the lowest.", "The polarisations' onsets lie close together: their spread, from where one reaches 1 per μm to where all do, is 0.02 eV.", "Up to 11 eV, the mean ε₂, smoothed, has a peak of 2.6 at 7.5 eV.", "The onsets share the error of HSE06's gap. In our tests on crystals other than halides to which it gave 4 to 6 eV, HSE06 missed 14 measured band gaps by 0.4 eV on average, nearly always too narrow, and 28 edges of absorption by as much, either way."]}, "run_times": {"this_property": ["HSE06 single point with band energies (28 atoms, 3×3×3 k-mesh, bands at 6 k-points): 51 s on 16 vCPUs (AMD EPYC).", "r²SCAN single point with independent-particle optics, 2 runs (28 atoms, 64 k-points): 24 s (1 k-point for the optics, 41 empty bands) and 7.8 min (72 empty bands) on 4 vCPUs (AMD EPYC).", "Together these used 47 vCPU-minutes."]}}